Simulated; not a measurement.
{"formula": "Y2Zr2O7", "space_group": "Fd-3m", "property": "phonon spectrum", "method": {"name": "harmonic phonons by finite displacements in r²SCAN", "program": "The DFT code for the forces and phonopy 4.13 for the interpolation, with our own scripts for the force constants and sums", "known_error": "In our tests of r²SCAN on insulators without moments, the highest optical frequency at Γ, without any longitudinal shift, was typically 1.3% from the measured one (91 crystals) and the entropy at 298 K 1.2% (62), with nine in ten within about 6 and 4%, but one soft polar mode was 30% too low."}, "notes": ["The force constants are from frozen waves at 3 distinct wavevectors, on a superlattice that is at least 14 Å across.", "The LO–TO splitting is from Born charges and ε∞ found by perturbation theory with r²SCAN.", "The sums over the modes are given whether or not the crystal survives to each temperature, and leave out anharmonicity and thermal expansion.", "An instability between the calculated wavevectors could be missed, as could a weak one to a uniform strain.", "The Debye temperature is that of a Debye spectrum with the same mean frequency, and can lie far from the usual one, which rests on the sound waves.", "The dispersion's lines are in the reciprocal axes of the conventional cell, and run from Γ up to the wave that doubles the primitive cell. A point with * is interpolated, which is least sure for the lowest branches, and can make a real mode imaginary. At ζ = 0 the longitudinal modes have their shift for that direction.", "The remaining notes are on the crystal's structure and ground state.", "The gap in r²SCAN is typically 20 to 30% too narrow, by our tests."], "caution": "The crystal's structure or ground state is in some doubt; see the notes after the results.", "structure": {"origin_choice": 2, "cell": {"a": 10.493}, "sites": [["Y", "16c", 0, 0, 0], ["Zr", "16d", 0.5, 0.5, 0.5], ["O", "8a", 0.125, 0.125, 0.125], ["O", "48f", 0.4099, 0.125, 0.125]], "relaxed_in": "r²SCAN", "starting_structure": "a calculated one from the Materials Project"}, "values": {"has_imaginary_modes": false, "highest_frequency_cm-1": 791, "optical_frequencies_at_gamma_cm-1": [53, 53, 53, 90, 90, 90, 92, 92, 116, 116, 132, 132, 132, 132, 132, 132, 189, 189, 189, 198, 198, 198, 234, 234, 234, 257, 302, 302, 302, 304, 308, 308, 308, 330, 330, 331, 331, 331, 391, 400, 400, 400, 402, 402, 402, 418, 418, 500, 522, 522, 522, 527, 527, 527, 587, 587, 587, 602, 602, 602, 778, 778, 778], "frequencies_at_zone_boundary_cm-1": {"L": [55, 70, 70, 78, 78, 103, 103, 104, 104, 110, 110, 121, 137, 140, 140, 159, 159, 164, 180, 180, 186, 186, 191, 196, 213, 221, 247, 264, 264, 276, 280, 280, 307, 307, 310, 325, 332, 332, 346, 363, 363, 380, 380, 387, 389, 389, 418, 418, 421, 441, 482, 482, 524, 532, 532, 559, 588, 601, 603, 603, 605, 605, 692, 778, 781, 781], "X": [60, 60, 73, 73, 79, 79, 91, 91, 130, 130, 140, 140, 152, 152, 153, 153, 154, 154, 165, 165, 174, 174, 201, 201, 245, 245, 260, 260, 270, 270, 273, 273, 289, 289, 327, 327, 337, 337, 342, 342, 365, 365, 380, 380, 398, 398, 414, 414, 427, 427, 480, 480, 521, 521, 555, 555, 592, 592, 606, 606, 610, 610, 738, 738, 786, 786]}, "dispersion_cm-1": {"(ζ, 0, 0)": {"ζ = 0": [0, 0, 0, 53, 53, 53, 90, 90, 92, 92, 95, 116, 116, 132, 132, 132, 132, 132, 162, 189, 189, 193, 198, 198, 234, 234, 234, 241, 257, 302, 302, 302, 304, 308, 308, 308, 330, 330, 331, 331, 388, 391, 400, 400, 400, 402, 402, 418, 418, 489, 500, 522, 522, 522, 527, 527, 587, 587, 587, 602, 602, 602, 694, 778, 778, 778], "ζ = 1/2*": [53, 53, 63, 65, 65, 93, 95, 95, 106, 117, 121, 124, 132, 132, 132, 139, 139, 155, 167, 167, 173, 190, 190, 208, 235, 235, 251, 251, 252, 280, 289, 289, 294, 308, 329, 329, 330, 330, 332, 338, 371, 390, 390, 390, 393, 400, 408, 408, 417, 453, 500, 500, 524, 524, 538, 540, 588, 598, 598, 599, 607, 607, 703, 769, 782, 782], "ζ = 1": [60, 60, 73, 73, 79, 79, 91, 91, 130, 130, 140, 140, 152, 152, 153, 153, 154, 154, 165, 165, 174, 174, 201, 201, 245, 245, 260, 260, 270, 270, 273, 273, 289, 289, 327, 327, 337, 337, 342, 342, 365, 365, 380, 380, 398, 398, 414, 414, 427, 427, 480, 480, 521, 521, 555, 555, 592, 592, 606, 606, 610, 610, 738, 738, 786, 786]}, "(ζ, ζ, 0)": {"ζ = 0": [0, 0, 0, 53, 53, 53, 90, 90, 92, 92, 95, 116, 116, 132, 132, 132, 132, 132, 162, 189, 189, 193, 198, 198, 234, 234, 234, 241, 257, 302, 302, 302, 304, 308, 308, 308, 330, 330, 331, 331, 388, 391, 400, 400, 400, 402, 402, 418, 418, 489, 500, 522, 522, 522, 527, 527, 587, 587, 587, 602, 602, 602, 694, 778, 778, 778], "ζ = 1/2*": [59, 65, 69, 74, 83, 92, 103, 104, 106, 117, 122, 123, 133, 138, 145, 146, 156, 158, 168, 172, 180, 185, 193, 220, 227, 233, 242, 245, 267, 281, 282, 285, 301, 303, 306, 323, 332, 341, 343, 357, 358, 377, 386, 389, 393, 394, 412, 413, 421, 437, 488, 490, 518, 529, 541, 553, 588, 597, 604, 604, 606, 608, 702, 763, 781, 789], "ζ = 1": [60, 60, 73, 73, 79, 79, 91, 91, 130, 130, 140, 140, 152, 152, 153, 153, 154, 154, 165, 165, 174, 174, 201, 201, 245, 245, 260, 260, 270, 270, 273, 273, 289, 289, 327, 327, 337, 337, 342, 342, 365, 365, 380, 380, 398, 398, 414, 414, 427, 427, 480, 480, 521, 521, 555, 555, 592, 592, 606, 606, 610, 610, 738, 738, 786, 786]}, "(ζ, ζ, ζ)": {"ζ = 0": [0, 0, 0, 53, 53, 53, 90, 90, 92, 92, 95, 116, 116, 132, 132, 132, 132, 132, 162, 189, 189, 193, 198, 198, 234, 234, 234, 241, 257, 302, 302, 302, 304, 308, 308, 308, 330, 330, 331, 331, 388, 391, 400, 400, 400, 402, 402, 418, 418, 489, 500, 522, 522, 522, 527, 527, 587, 587, 587, 602, 602, 602, 694, 778, 778, 778], "ζ = 1/4*": [51, 51, 54, 67, 67, 96, 96, 97, 102, 102, 110, 110, 120, 127, 136, 136, 152, 152, 169, 175, 175, 191, 191, 215, 222, 233, 242, 252, 252, 284, 286, 286, 312, 312, 313, 317, 330, 330, 347, 347, 365, 389, 395, 395, 399, 399, 408, 408, 414, 457, 505, 505, 520, 528, 528, 541, 587, 596, 596, 602, 605, 605, 694, 778, 780, 780], "ζ = 1/2": [55, 70, 70, 78, 78, 103, 103, 104, 104, 110, 110, 121, 137, 140, 140, 159, 159, 164, 180, 180, 186, 186, 191, 196, 213, 221, 247, 264, 264, 276, 280, 280, 307, 307, 310, 325, 332, 332, 346, 363, 363, 380, 380, 387, 389, 389, 418, 418, 421, 441, 482, 482, 524, 532, 532, 559, 588, 601, 603, 603, 605, 605, 692, 778, 781, 781]}}, "density_of_states": {"bin_width_cm-1": 40, "percent_of_modes": [0, 7, 8, 11, 9, 4, 7, 7, 8, 8, 6, 1, 3, 5, 3, 6, 0, 1, 1, 4]}, "mean_frequency_cm-1": 326, "mean_frequency_by_element_cm-1": {"Y": 143, "Zr": 223, "O": 408}, "debye_temperature_of_the_mean_frequency_K": 625, "widest_gap_cm-1": 82, "branch_groups": [{"branches": 56, "range_cm-1": [0, 559], "kinetic_energy_percent": {"O": 58, "Y": 21, "Zr": 21}}, {"branches": 6, "range_cm-1": [587, 610], "kinetic_energy_percent": {"O": 99}}, {"branches": 4, "range_cm-1": [692, 791], "kinetic_energy_percent": {"O": 96}}], "zero_point_energy_meV_per_atom": 60.6, "vibrational_free_energy_meV_per_atom": {"50 K": 60, "100 K": 58, "200 K": 48, "298 K": 29, "600 K": -66, "1000 K": -247}, "vibrational_entropy_J_per_K_mol_atoms": {"50 K": 1.7, "100 K": 6.0, "200 K": 14.7, "298 K": 21.9, "600 K": 37.2, "1000 K": 49.4}, "isochoric_heat_capacity_J_per_K_mol_atoms": {"50 K": 3.7, "100 K": 9.0, "200 K": 16.2, "298 K": 19.8, "600 K": 23.4, "1000 K": 24.3}, "isochoric_specific_heat_at_298_K_J_per_g_K": 0.461, "mean_on_site_force_constant_N_per_m": {"Y": 156, "Zr": 353, "O": 188}, "rms_displacement_along_one_axis_at_298_K_Å": {"Y": 0.095, "Zr": 0.063, "O": 0.088}, "rms_displacement_along_one_axis_at_0_K_Å": {"Y": 0.042, "Zr": 0.033, "O": 0.059}}, "measured": ["Measured on Y2Zr2O7 (Fm-3m): heat capacity 215.03 J/(mol K) (298 K).", "Measured on Y2Zr2O7 (Fm-3m): heat capacity 215.03 J/(mol K), or 19.548 J/(K·mol of atoms) (298 K)."], "ground_state": {"method": "r²SCAN", "program": "dft", "energy_above_hull_meV_per_atom": 55, "magnetic_order": "none"}, "notes_on_the_results": {"notes": ["The optical frequencies at Γ are without the shift of the longitudinal modes, which takes none above the highest.", "The zone's boundary is listed only where a wave doubles the cell. The softest mode there has 99% of its kinetic energy on Y, and moves the atoms mostly across the wavevector. Y moves furthest.", "The remaining notes are on the crystal's structure and ground state.", "Learned potentials relaxed some other structures of this formula and put them higher, and DFT didn't calculate them, so one may still be lower."]}, "run_times": {"this_property": ["r²SCAN single point (22 atoms, 4×4×4 k-mesh): 11 s on 4 vCPUs (AMD EPYC).", "r²SCAN single point, 19 runs: from 10 s (22 atoms, 4×4×4 k-mesh) to 61 s (44 atoms, 32 k-points) on 16 vCPUs, summing to 8.1 min.", "r²SCAN DFPT permittivity and Born charges with their ground state (22 atoms, 3×3×3 k-mesh, further k-points of its own for the field's response): 13 s on 16 vCPUs (AMD EPYC).", "phonopy, phonon spectrum and thermal properties from given force constants (22 atoms): 6 s on 4 vCPUs (Intel Xeon).", "phonopy, phonon density of states from given force constants (22 atoms): 2 s on 4 vCPUs (Intel Xeon).", "phonopy, phonon dispersion from given force constants (22 atoms): 2 s on 4 vCPUs (Intel Xeon).", "Together these used 2.2 vCPU-hours."]}}